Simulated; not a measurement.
{"formula": "TlCl", "space_group": "Pm-3m", "property": "the optical frequencies, with the atoms that move in each", "method": {"name": "lattice dynamics at Γ, starting from the crystal as relaxed in optB86b-vdW", "program": "VASP 6.6.1", "run_in": "optB86b-vdW", "as_run": ["VASP calculated the vibrations at Γ from displacements in optB86b-vdW, for the relaxed crystal."], "in_general": "The harmonic frequencies at the zone centre of the primitive cell are calculated in the ground state's own method and magnetic order, for a metal or an insulator. They leave out the longitudinal shift, anharmonicity and the rest of the zone, so they can't show that a crystal is stable. Against 15 or more crystals' measurements, r²SCAN's and HSE06's highest frequency was typically 2 or 3% off, more if soft. Our DFT code gives the force constants, or VASP the forces on displaced atoms, from which our own scripts take them. The scripts impose the crystal's symmetry and the acoustic sum rule, and find the modes."}, "notes": ["VASP calculated the vibrations at Γ from displacements in optB86b-vdW, for the relaxed crystal."], "values": {"lowest_optical_vibration_at_Γ_in_cm⁻¹": 59, "highest_vibration_at_Γ_without_the_longitudinal_shift_in_cm⁻¹": 59}, "structure": {"cell": {"a": 3.814}, "sites": [["Tl", "1a", 0, 0, 0], ["Cl", "1b", 0.5, 0.5, 0.5]], "relaxed_in": "optB86b-vdW", "starting_structure": "a measured one from the Crystallography Open Database"}, "notes_on_the_results": {"notes": ["Optical vibrations at Γ in cm⁻¹: 59 (×3). Its kinetic energy is 85% Cl and 15% Tl. In a polar crystal these are the transverse frequencies.", "Each element's frequency in cm⁻¹, if one of its atoms moved in every primitive cell, all in step, with the other atoms held, as a root mean square over sites and directions: Tl 23 and Cl 54. That leaves out the forces between an atom and its own copies, the nearest 3.8 Å away, so an atom that moved alone could be far faster. The root mean square of all the frequencies at Γ, with the three acoustic ones as zero, is 42 cm⁻¹."]}, "run_times": {"this_calculation": ["VASP, optB86b-vdW forces in one displaced cell for Γ phonons, 2 runs (2 atoms, 256 k-points): 31 s to 1.9 min each on 16 vCPUs."]}}